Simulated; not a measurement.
{"formula": "Sr3CaSe4", "space_group": "P4/mmm", "property": "electronic permittivity and Born charges", "method": {"name": "HSE06 perturbation theory, with the ions held, on the structure from r²SCAN+rVV10", "program": "dft", "known_error": "In our tests of HSE06 on 19 crystals without moments, the electronic permittivity was typically 2% from the measured one, and at worst 35% too low."}, "notes": ["The indices and the reflectance, at normal incidence, hold well below the gap and above the vibrations, and the polarisability is by Clausius and Mossotti's relation. A single permittivity is a mean over directions, and the single index and the reflectance follow from the mean electronic permittivity. The principal indices are listed lowest first, and the birefringence is their spread.", "Tensors have x along a and y in the plane of a and b, and a Born tensor is that of the atom at its site's listed position, with a row for each direction of the field. An element's sites are numbered in the structure's order.", "The structure's stability wasn't tested in HSE06.", "The remaining notes are on the crystal's structure and ground state.", "The gap in r²SCAN+rVV10 is typically 20 to 30% too narrow, by our tests."], "caution": "Some of these results are doubtful; see the notes after them.", "values": {"electronic_permittivity": 4.72, "refractive_index": 2.17, "principal_refractive_indices": [2.173, 2.173, 2.174], "birefringence": 0.001, "reflectance_below_the_gap": 0.137, "electronic_polarisability_Å3_per_formula_unit": 31.0, "electronic_permittivity_tensor": [[4.72, 0, 0], [0, 4.72, 0], [0, 0, 4.73]], "born_charges_e": [{"site": "Sr1", "mean": 2.37, "tensor": [[2.36, 0, 0], [0, 2.36, 0], [0, 0, 2.39]]}, {"site": "Sr2", "mean": 2.33}, {"site": "Ca", "mean": 2.36, "tensor": [[2.36, 0, 0], [0, 2.36, 0], [0, 0, 2.35]]}, {"site": "Se1", "mean": -2.36, "tensor": [[-2.36, 0, 0], [0, -2.36, 0], [0, 0, -2.34]]}, {"site": "Se2", "mean": -2.35, "tensor": [[-2.38, 0, 0], [0, -2.38, 0], [0, 0, -2.29]]}, {"site": "Se3", "mean": -2.34, "tensor": [[-2.32, 0, 0], [0, -2.32, 0], [0, 0, -2.38]]}]}, "structure": {"cell": {"a": 4.364, "c": 12.317}, "sites": [["Sr", "1a", 0, 0, 0], ["Sr", "2h", 0.5, 0.5, 0.2532], ["Ca", "1b", 0, 0, 0.5], ["Se", "1c", 0.5, 0.5, 0], ["Se", "1d", 0.5, 0.5, 0.5], ["Se", "2g", 0, 0, 0.2561]], "relaxed_in": "r²SCAN+rVV10", "starting_structure": "a calculated one from the Open Quantum Materials Database"}, "ground_state": {"method": "r²SCAN+rVV10", "program": "dft", "energy_above_hull_meV_per_atom": 16, "magnetic_order": "none"}, "notes_on_the_results": {"notes": ["Those differ slightly, which adds to the error of any difference between the runs, and can by itself fail a check.", "The field's k-mesh was a little too coarse. So HSE06's response is corrected by two thirds of the change that r²SCAN shows from that mesh to a converged one, since HSE06's electronic permittivity changed by about that share in our tests. Uncorrected, the mean electronic permittivity is 4.64."]}, "run_times": {"this_property": ["HSE06 single point (8 atoms, 16 k-points): 5 s on 16 vCPUs (AMD EPYC).", "HSE06 DFPT permittivity and Born charges with their ground state (8 atoms, 16 k-points): 2.0 min on 16 vCPUs (AMD EPYC).", "r²SCAN DFPT permittivity and Born charges with their ground state (8 atoms, 16 k-points): 82 s on 4 vCPUs (Intel Xeon).", "r²SCAN DFPT permittivity and Born charges with their ground state (8 atoms, 72 k-points, further k-points of its own for the field's response): 26 s on 16 vCPUs (Intel Xeon).", "Together these used 45 vCPU-minutes."]}}